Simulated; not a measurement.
{"formula": "Cm2Ti2O5S2", "space_group": "I4/mmm", "property": "refractive index and optical absorption", "method": {"name": "r²SCAN by independent particles, moved to HSE06's gap, without excitons, local fields, phonons or spin–orbit coupling", "program": "dft", "known_error": "We have no test on magnets, and in our tests on 54 other crystals with direct gaps over 1.2 eV, it missed the refractive index measured below the gap by 3% on average."}, "notes": ["In a magnet one shift for all transitions is crude, and those within an ion's own shell, which colour many such crystals, are missing. If p, d or f levels of Cm form a band edge, spin–orbit coupling mixes them, which can brighten a weak or forbidden transition, though not one that parity forbids. r²SCAN misplaces the f levels of Cm, so the transitions from or to them are unreliable.", "Spin–orbit coupling, which is left out, narrows the band gap by an estimated 0.12 eV, and may move the onsets by as much.", "The onsets share the error of HSE06's gap. We have no test on such magnets, and in our tests on four magnetic dioxides of actinides HSE06 missed the measured gap by 0.3 eV on average.", "The remaining notes are on the crystal's structure and ground state.", "Nearly all the compounds of Cm from which the hull is built are copies of like elements' compounds, so a missing competing phase is likelier than usual.", "With spin–orbit coupling a gap in r²SCAN is usually too narrow, so it needn't be nearer the real one than the gap without.", "r²SCAN can choose the wrong magnetic order, or give one to a crystal that really has none."], "caution": "Some of these results are doubtful; see the notes after them.", "values": {"refractive_index_at_long_wavelengths": 2.47, "electronic_permittivity": 6.09, "refractive_index_at_589_nm": 2.62, "refractive_index_at_589_nm_by_polarisation": {"across c": 2.61, "along c": 2.62}, "birefringence_at_long_wavelengths": 0.004, "birefringence_at_589_nm": 0.012, "abbe_number": null, "onset_of_direct_absorption_at_1_per_μm_eV": 2.75, "onset_above_band_gap_eV": 0.86, "onset_of_direct_absorption_at_10_per_μm_eV": 3.6, "direct_absorption_at_589_nm_per_μm": 0.032, "efficiency_of_an_ideal_solar_cell_0.5_μm_thick_by_direct_absorption_percent": 6.4}, "structure": {"cell": {"a": 3.822, "c": 23.206}, "sites": [["Cm", "4e", 0, 0, 0.3338], ["Ti", "4e", 0, 0, 0.0773], ["O", "2a", 0, 0, 0], ["O", "8g", 0, 0.5, 0.0967], ["S", "4e", 0, 0, 0.2037]], "relaxed_in": "r²SCAN", "starting_structure": "a calculated one, made by putting other elements into a structure from the Materials Project or the Crystallography Open Database, with its cell estimated from like compounds, by learned potentials and a fit to DFT's volumes"}, "ground_state": {"method": "r²SCAN", "program": "dft", "energy_above_hull_meV_per_atom": 0, "magnetic_order": "antiferromagnetic"}, "notes_on_the_results": {"notes": ["Every transition is moved up by 0.84 eV, which makes the least direct gap 1.89 eV, as in HSE06. That is also its band gap.", "The transition across r²SCAN's least direct gap is forbidden or nearly so: its Kane energy 2|p|²/m is under 0.01 eV. The first transition at that point whose mean Kane energy is 1 eV or more lies 1.93 eV higher.", "Direct absorption that is under 1 per μm, but can still matter in a thick piece, begins at the least direct gap of 1.89 eV.", "The polarisations' onsets lie close together: their spread, from where one reaches 1 per μm to where all do, is 0.01 eV.", "Up to 9 eV, the mean ε₂, smoothed by 0.1 eV, has peaks of 6.6 at 5.4 eV and 7.4 at 6.4 eV.", "Light of 589 nm lies above the direct gap, so the index there is the real part of a complex one, which we haven't tested and which can change fast with the wavelength. The mean index rises by 0.1425 from 656 to 486 nm, for an Abbe number of 11.3, which doesn't count, since the crystal absorbs at or near those wavelengths.", "Sunlight (AM1.5G) offers 17.2 mA/cm² above the band gap of 1.89 eV, of which a film 500 nm thick on a mirror, with no reflection at its front, absorbs 4.5. With only the radiative loss of a perfect absorber with that gap, a film's efficiency would be 6.4%.", "The remaining notes are on the crystal's structure and ground state.", "At its size, the gap in r²SCAN is typically 20 to 40% too narrow, by our tests, and can be under half the real one."]}, "run_times": {"this_property": ["HSE06 single point with band energies (22 atoms, 20 k-points, bands at 3 k-points, spin-polarised): 7.2 min on 16 vCPUs (Intel Xeon).", "r²SCAN single point with independent-particle optics, 2 runs (22 atoms, 128 k-points, spin-polarised): 51 s (1 k-point for the optics, 97 empty bands) and 54 min (139 empty bands, k·p interpolation between the k-points) on 16 vCPUs (Intel Xeon).", "Together these used 17 vCPU-hours."]}}